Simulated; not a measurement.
{"formula": "Mn2Au3Al3", "space_group": "P6_3/mcm", "property": "Mössbauer parameters", "of": {"nucleus": "197Au"}, "method": {"name": "r²SCAN", "program": "dft", "known_error": "Those of linear gold(I) were 11 to 38% too small, and those of square-planar gold(III) up to 1.9 mm/s off, most of all where the measured one is near zero. These runs use the DFT code's usual PAW data, as the ground state did."}, "notes": ["The hyperfine field rests on the calculated magnetic order, leaves out its orbital and dipolar parts, which can be as large, and isn't given as a value. It has hardly been tested at this nucleus, and may be several times off.", "Spin–orbit coupling is left out, which can move the gradients at and beside Au. In our tests it moved some heavy elements' by next to nothing, and Bi's in Bi₂Se₃ by over half.", "The gradients are those of the magnetic state, whose order, uneven filling of the orbitals or slight distortion can give a site a gradient or an asymmetry that the structure's symmetry forbids.", "The line was fitted to shifts from −1.47 to +2.45 mm/s, so one outside that range may be further off.", "The remaining notes are on the crystal's structure and ground state.", "r²SCAN can give a metal moments that are too large, or that the real one lacks, and can choose the wrong order."], "values": {"sites": {"Au": {"isomer_shift_mm_per_s": null, "quadrupole_splitting_mm_per_s": 2.4, "Vzz_1e21_V_per_m2": 21.6, "asymmetry": 0.55, "Vzz_axis": "along c (towards a neighbouring Al)", "contact_hyperfine_field_T": null}}}, "structure": {"cell": {"a": 7.6, "c": 5.509}, "sites": [["Mn", "4d", "1/3", "2/3", 0], ["Au", "6g", 0.3599, 0, 0.25], ["Al", "6g", 0.707, 0, 0.25]], "relaxed_in": "r²SCAN", "starting_structure": "a calculated one from the Alexandria database"}, "ground_state": {"method": "r²SCAN", "program": "dft", "energy_above_hull_meV_per_atom": 64, "magnetic_order": "ferromagnetic"}, "notes_on_the_results": {"notes": ["The parameters are for atoms at rest. Velocities are for the γ ray of 77.3 keV. The splitting has the sign of eQVzz, for the ground level's tabulated quadrupole moment Q of +547 mb (Stone, IAEA, INDC(NDS)-0833, 2021).", "At Au the isomer shift comes out as +5.39 mm/s.", "At Au the calculation gives a contact hyperfine field of −79.6 T, counted as positive along the crystal's net spin moment.", "By Löwdin's projections in the DFT code, Au's d orbitals hold 9.58 electrons, and dxy + dx²−y² − (dxz + dyz)/2 − dz² is −0.03, with z along the axis of Vzz. These counts move charge from anions to cations, so they compare only between sites with like neighbours, and to about 0.03 electron. A positive imbalance makes Vzz more positive, but uneven p orbitals, which aren't counted, often outweigh it.", "The isomer shift is against a source in Pt, from the density at the nucleus by a straight line that is fitted to the measured shifts of 12 sites. It misses those by nearly a fifth of their range, so the shift isn't given as a value."]}, "run_times": {"this_property": ["r²SCAN single point with electric field gradients (16 atoms, 972 k-points, spin-polarised): 70 s on 16 vCPUs (Intel Xeon).", "r²SCAN single point with electric field gradients on a coarser k-mesh as a check (16 atoms, 441 k-points, spin-polarised): 92 s on 4 vCPUs (Intel Xeon).", "r²SCAN single point (16 atoms, 432 k-points, spin-polarised): 41 s on 16 vCPUs (Intel Xeon).", "Together these used 36 vCPU-minutes."]}}